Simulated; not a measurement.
{"formula": "NaTi2O4", "space_group": "Pnma", "property": "magnetic moments under pressure", "method": {"name": "r²SCAN+U (U = 1.4 eV on Ti), from cells of slightly less and more volume with the shape and atoms relaxed, at 0 K", "program": "dft", "known_error": "In our tests of r²SCAN on three strongly magnetic metals, the net moment's fall with pressure was within 12% of the measured one in two of them, but three times too small in YFe₂, and in 29 crystals whose d ln m/d ln V was 1 or more, another meta-GGA found no magnetic order in half, and typically differed by a factor of two in the rest."}, "notes": ["The remaining notes are on the crystal's structure and ground state.", "A real form can lie above another if it is made at high pressure or temperature. DFT can also misrank two forms, as r²SCAN puts rutile above anatase, and hcp Co above bcc.", "r²SCAN+U can choose the wrong magnetic order, or give one to a crystal that really has none.", "A U can give moments to a compound with one d electron that really has none, as it does the metal SrVO₃, and VO₂, whose ions really pair."], "caution": "The crystal's structure or ground state is in some doubt; see the notes after the results.", "values": {"log_moment_slope_with_log_volume": 0.26, "hydrostatic_bulk_modulus_GPa": 157}, "structure": {"cell": {"a": 9.263, "b": 2.957, "c": 10.755}, "sites": [["Na", "4c", 0.2442, 0.25, 0.1519], ["Ti", "4c", 0.0665, 0.25, 0.3894], ["Ti", "4c", 0.0808, 0.25, 0.8953], ["O", "4c", 0.0792, 0.25, 0.5697], ["O", "4c", 0.2888, 0.25, 0.8486], ["O", "4c", 0.3878, 0.25, 0.5215], ["O", "4c", 0.4797, 0.25, 0.2806]], "relaxed_in": "r²SCAN+U (U = 1.4 eV on Ti)", "starting_structure": "a measured one from the Crystallography Open Database"}, "ground_state": {"method": "r²SCAN+U", "program": "dft", "energy_above_hull_meV_per_atom": 7, "magnetic_order": "ferromagnetic", "kind_of_order_is_decided_in_this_method": false}, "notes_on_the_results": {"notes": ["With 2% less and more volume (steps of 0.02 in ln V), and the shape and atoms relaxed, in the same magnetic order, the pressure changes by +3.27 and −3.00 GPa, which is a bulk modulus of 157 GPa. Each 1% of volume changes a by 0.38%, b by 0.31% and c by 0.31%.", "The integral of the spin density's size, which is 0.16 μB per atom, changes by −0.51% when squeezed and by +0.54% when stretched, so d ln m/d ln V is 0.26. The net moment doesn't change.", "The remaining notes are on the crystal's structure and ground state.", "The crystal lies 7 meV per atom above another structure of this formula, one from the Materials Project in space group P2_1/c, which starts out like this one and relaxes to a lower minimum.", "The magnetic order is undecided, since the lowest states are too close to rank with confidence.", "The ground state's Fermi level lies about 1.0 eV above a gap of about 2.3 eV, with 4 electrons between them for every 28 atoms.", "The crystal comes out as a metal with its U, which suits insulators: a U favours moments, and an order of charges or orbitals that would open a gap can be missed."]}, "run_times": {"this_property": ["r²SCAN+U relaxation in a fixed cell, 6 runs (28 atoms, 312 k-points, spin-polarised): from 27 s (2 steps) to 3.2 min (5 steps) on 16 vCPUs, summing to 11 min."]}}